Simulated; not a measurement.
{"formula": "BaV2(P2O7)2", "space_group": "P-1", "property": "relaxed structure and formation energy", "method": {"name": "r²SCAN+U (U = 1 eV on V)", "program": "dft", "known_error": "On oxides and halides with a U in our tests, it missed measured formation enthalpies by 0.03 eV per atom and volumes by 1% on average. Its competing phases and elements may have used any of our builds. Put on one zero, their energies agreed within 0.13 meV per atom in nine of ten, but about one magnetic run in fifty ended in another state."}, "notes": ["A learned potential took the relaxation's first steps, and DFT finished it. No distortion of lower symmetry was looked for, except any that an order of spins or orbitals brings, so the crystal may be unstable against one.", "The hull is built from a list of measured and predicted phases of these elements, in the same method. Most of those were relaxed by a learned potential and then loosely by DFT, which in a few left the potential's cell as it was.", "The energies of the metals with a U, and of O₂, F₂ and Cl₂, each have a shift that is fitted to measured formation enthalpies.", "A label such as P1 counts that element's sites, in the structure's order.", "The formation energy is relative to bcc Ba, V's fitted energy, black P (measured enthalpies usually start from red P or else from white P, which lies higher) and O₂'s fitted energy.", "Our list of phases has no other structure of this formula, so none was compared.", "In our tests on oxides, the gap in r²SCAN with a U missed measured ones by 0.5 eV on average, and was about as often too wide as too narrow.", "r²SCAN+U can choose the wrong magnetic order, or give one to a crystal that really has none."], "caution": "Some of these results are doubtful; see the notes after them.", "structure": {"cell": {"a": 6.158, "b": 6.31, "c": 7.912, "alpha": 96.44, "beta": 101.26, "gamma": 105.72}, "sites": [["Ba", "1a", 0, 0, 0], ["V", "2i", 0.3789, 0.6946, 0.2296], ["P", "2i", 0.1854, 0.47, 0.8096], ["P", "2i", 0.4792, 0.2468, 0.3341], ["O", "2i", 0.0628, 0.6764, 0.2612], ["O", "2i", 0.2176, 0.6462, 0.9674], ["O", "2i", 0.261, 0.601, 0.6589], ["O", "2i", 0.3108, 0.3609, 0.2429], ["O", "2i", 0.3355, 0.3144, 0.8463], ["O", "2i", 0.4327, 0.0233, 0.2175], ["O", "2i", 0.472, 0.2314, 0.521]], "relaxed_in": "r²SCAN+U (U = 1 eV on V)", "before_relaxation": {"source": "a calculated one from the Materials Project", "space_group": "P-1", "cell": {"a": 6.262, "b": 6.381, "c": 8.063, "alpha": 96.44, "beta": 101.24, "gamma": 105.91}, "sites": [["Ba", "1a", 0, 0, 0], ["V", "2i", 0.3796, 0.6924, 0.2306], ["P", "2i", 0.1859, 0.4721, 0.8102], ["P", "2i", 0.48, 0.2456, 0.3337], ["O", "2i", 0.0618, 0.6698, 0.2605], ["O", "2i", 0.2218, 0.6466, 0.9681], ["O", "2i", 0.2613, 0.6054, 0.6616], ["O", "2i", 0.314, 0.3593, 0.2414], ["O", "2i", 0.331, 0.3132, 0.8422], ["O", "2i", 0.4292, 0.0205, 0.2191], ["O", "2i", 0.4732, 0.2331, 0.5185]]}}, "values": {"formation_energy_eV_per_atom": -2.711, "energy_above_hull_meV_per_atom": 0, "band_gap_eV": 1.57, "gap_is_direct": false, "least_direct_gap_eV": 1.6, "density_g_per_cm3": 3.41, "volume_Å3_per_atom": 13.61, "magnetic_order": "ferromagnetic", "kind_of_order_is_decided_in_this_method": false, "net_moment_μB_per_formula_unit": 4.0, "dimensions_of_bonding": 3, "is_polar": false, "nearest_neighbours_Å": {"P–O": 1.5, "V–O": 1.95, "Ba–O": 2.79}, "neighbours": {"Ba": "10 O at 2.79 to 3.11 Å", "V": "6 O at 1.95 to 2.07 Å [VO₆ octahedron, angles 83 to 95°]", "P1 and P2": "4 O at 1.50 to 1.61 Å", "O1, O2, O4, O5 and O6": "1 P at 1.51 to 1.53 Å, 1 V at 1.98 to 2.07 Å (P–O–V 127 to 141°) and 1 Ba at 2.79 to 3.11 Å", "O3": "2 P at 1.60 and 1.61 Å (125° apart)", "O7": "1 P at 1.50 Å and 1 V at 1.95 Å (P–O–V 151°)"}, "shortest_distances_of_other_pairs_Å": {"Ba–P": 3.41, "Ba–V": 3.74}, "lowest_mixture_of_other_formulas": [{"formula": "VPO4", "space_group": "Cmcm", "share_of_atoms": 0.571, "formation_energy_eV_per_atom": -2.574, "structure_is_from": "the Materials Project"}, {"formula": "BaP2O6", "space_group": "P2_1/c", "share_of_atoms": 0.429, "formation_energy_eV_per_atom": -2.836, "structure_is_from": "the Materials Project"}], "energy_above_that_mixture_meV_per_atom": -25}, "measured": ["Measured on BaV2P4O14 (C2/c): volume 12.52 Å³/atom (diffraction)."], "notes_on_the_results": {"notes": ["Another state ties with parallel spins, which are shown by convention.", "The lowest orders that were compared lie within 1 meV per magnetic atom of each other, so in this method the crystal would order only below about 10 K, if at all, unless other pairs of spins couple more strongly.", "Through its 10 O, Ba shares faces with 2 V, edges with 4 P, and corners with 4 V and 2 P. Through its 6 O, V shares a face with 1 Ba, and corners with 2 Ba and 6 P. Through its 4 O, P1 shares an edge with 1 Ba, and corners with 1 Ba, 3 V and 1 P (P–O–P 125°). Through its 4 O, P2 shares an edge with 1 Ba, and corners with 3 V and 1 P (P–O–P 125°).", "The magnetic order is undecided, since the lowest states are too close to rank with confidence.", "The gap depends on the order: in r²SCAN+U and on the same k-points, another state, with opposed spins and no net moment, has a gap that is 0.18 eV wider.", "Occupations of the d shells' natural orbitals, out of 1 for each spin, with U = 1 eV on V: V, majority 0.99 × 2, 0.23, 0.20, 0.13 and minority 0.20, 0.18, 0.09, 0.06 × 2.", "The electrons with a U may settle in several states, and this is the lowest that a search found in this cell.", "The band gap is indirect, from Γ to the zone-boundary point k = (0.5, −0.5, 0). Both edges of the gap belong to the majority spin. The least direct gap within one spin lies at the zone-boundary point k = (0.5, 0, −0.5). Here k is in the reciprocal axes of the conventional cell."]}, "run_times": {"relaxation_and_ground_state": ["The learned potential PET-OMat, first guess at the structure, which DFT may not use (21 atoms): 17 s on 4 vCPUs (AMD EPYC).", "r²SCAN+U single point, 25 runs (spin-polarised): from 10 s (21 atoms, 48 k-points, light settings) to 66 s (42 atoms, 72 k-points) on 16 vCPUs (AMD EPYC), summing to 8.9 min.", "r²SCAN+U single point, 3 runs (21 atoms, light settings): from 11 s to 16 s (both of those: 18 k-points, spin-polarised) on 4 vCPUs (AMD EPYC), summing to 42 s.", "r²SCAN+U search for the lowest filling of the orbitals, 2 runs (21 atoms, 12 k-points, spin-polarised, light settings): 20 to 72 s each on 4 vCPUs (AMD EPYC).", "r²SCAN+U relaxation (21 atoms, 36 k-points, spin-polarised, 9 steps): 29 s on 16 vCPUs (AMD EPYC).", "r²SCAN+U single point with band energies, 2 runs (21 atoms, 144 k-points, spin-polarised): 32 s (bands at 55 k-points) and 45 s (bands at 158 k-points) on 16 vCPUs (AMD EPYC).", "Together these used 3.0 vCPU-hours."]}}